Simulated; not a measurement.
{"formula": "YAgOSe", "space_group": "P4/nmm", "property": "large polarons", "method": {"name": "r²SCAN, by Fröhlich's model and Feynman's solution of it, from the band masses, the Born charges and the vibrations at Γ", "program": "dft", "known_error": "In our tests on six simple semiconductors and halides, the electrons' coupling lay within 20% of the value that follows from measurements in five (listed by Devreese, arXiv:cond-mat/0004497) and was half of it in CuCl (whose measured phonon we took from memory), and holes, edges of d or f bands and compounds of Pb, Bi or Po weren't tested."}, "notes": ["Spin–orbit coupling is left out. Where an edge is made of the levels of Se, other than s levels, it can change that carrier's mass severalfold, and the other values change with the mass.", "Masses are in electron masses, at the polar phonons' energy from each band edge, and α is the Fröhlich coupling. The model leaves out short-range forces, which can trap a carrier whatever its α.", "The remaining notes are on the crystal's structure and ground state.", "r²SCAN puts Cu's and Ag's filled d levels too high, so such a compound's gap is typically 0.6 to 1.1 eV too narrow, and can close."], "values": {"electron_frohlich_coupling": 1.27, "electron_polaron_binding_meV": 37, "electron_polaron_mass_m_e": 0.33, "hole_frohlich_coupling": 2.34, "hole_polaron_binding_meV": 70, "hole_polaron_mass_m_e": 1.1, "mean_longitudinal_polar_phonon_meV": 29}, "structure": {"origin_choice": 2, "cell": {"a": 3.94, "c": 9.43}, "sites": [["Ag", "2a", 0.75, 0.25, 0], ["Y", "2c", 0.25, 0.25, 0.3845], ["O", "2b", 0.75, 0.25, 0.5], ["Se", "2c", 0.25, 0.25, 0.7909]], "relaxed_in": "r²SCAN", "starting_structure": "a calculated one from the Open Quantum Materials Database"}, "ground_state": {"method": "r²SCAN", "program": "dft", "energy_above_hull_meV_per_atom": 25, "magnetic_order": "none"}, "notes_on_the_results": {"notes": ["ε∞ is 6.81 and ε₀ is 26.4, and 1/ε∞ − 1/ε₀, as a mean over directions, is 0.107. The longitudinal polar modes that screen most lie between 13 and 67 meV. One mean stands for them only roughly.", "Electrons, at Γ: the conductivity mass is 0.26, and α uses ⟨√m⟩² = 0.26. Summed over the polar modes, α is 1.27, and with a mean phonon of 29 meV the length √(ħ/2mω) is 22.5 Å. The polaron is bound by 37.4 meV, and its mass is 0.33.", "Holes, at Γ: the conductivity mass is 0.65, and α uses ⟨√m⟩² = 0.89, over 2 bands. Summed over the polar modes, α is 2.34, and with a mean phonon of 29 meV the length √(ħ/2mω) is 12.1 Å. The polaron is bound by 70.3 meV, and its mass is 1.1. With the band's anisotropy, the coupling is taken to add to the polaron's mass as α = 2.67 would in a round band. The bands' mixing, which is left out, would make the polaron heavier. By direction and band, the masses run from about 0.21 to 7.2 or more, so one mass stands for them only roughly."]}, "run_times": {"this_property": ["r²SCAN DFPT Γ-point phonons, permittivity and Born charges with their ground state (8 atoms, 100 k-points, further k-points of its own for the field's response): 69 s on 16 vCPUs (Intel Xeon).", "r²SCAN DFPT Γ-point phonons with their ground state (8 atoms, 384 k-points): 76 s on 16 vCPUs (Intel Xeon).", "r²SCAN single point with band energies (8 atoms, 64 k-points, bands at 49 k-points): 14 s on 4 vCPUs (Intel Xeon).", "Together these used 40 vCPU-minutes."]}}